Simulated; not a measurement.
{"film": "RhSi", "face": "MnP-type RhSi(011)", "precursor": "Rh(acac)(CO)2", "co_reactants": ["SiH4", "H2"], "abbreviations": {"Hacac": "acetylacetone (enol), C5H8O2", "acac": "acetylacetonate, C5H7O2"}, "about": "A calculated cycle of thermal atomic layer deposition (ALD), in growth on one face of the film itself, so it says nothing of nucleation on another material. Its values are calculated, and use a measurement only where they say so. The precursor and the process may never have been tried, and volatility wasn't calculated. * marks an adsorbed species, (g) a gas and (s) a solid. Formulas show which atoms are joined, and no multiple bonds.", "caveat": "In rev-vdW-DF2's tests of this slab with Cl, CO and an adatom, a finer k-mesh than the energies' moved an energy of adsorption by up to 0.02 eV (1.2%), and more held layers by 0.05 eV (3.8%), where the percentages are of those energies' mean size. The film is taken to be this form of the crystal, though it may grow in another, or be amorphous.", "series": ["Thermal ALD on MnP-type RhSi(011) with SiH4 and then H2, in which the metal's precursor changes", "Thermal ALD on MnP-type RhSi(011) from Rh(acac)(CO)2, in which the co-reactant changes", "Thermal ALD from Rh(acac)(CO)2 and SiH4 and then H2, in which the film or its face changes"], "conditions": "Rh(acac)(CO)2 at 10 Pa for 2 s, then SiH4 at 100 Pa for 10 s, then H2 at 100 Pa for 10 s, each followed by 5 s in vacuum.", "method": {"slab": "The slab was cut from the crystal at rev-vdW-DF2's lattice (a = 5.570, b = 3.107, c = 6.393 Å), and is 7.0 Å thick, with its lowest 50% of atoms held and Si outermost. In rev-vdW-DF2 it had the lowest surface energy of 38 endings of 9 low-index faces that aren't polar, each in its smallest cell, at chemical potentials midway between those of the film's equilibria with its two neighbouring solids.", "dft": "Plane-wave PAW DFT in our DFT code. Each adsorbed fragment and each step was calculated alone on a slab about 11 to 14 Å wide. Learned potentials proposed poses and paths, and rev-vdW-DF2 gave the structures and the adsorbates' harmonic vibrations. r²SCAN+rVV10, optB88-vdW and RPBE are single points on those. optB88-vdW is close kin to rev-vdW-DF2, so their agreement shows little. RPBE has no dispersion, and can leave a molecule unbound on those structures, which acts as a false barrier to its landing, so its kinetics means little for bulky precursors.", "network": "The steps were listed by rule: the loss of each ligand, the scissions of small fragments, chosen transfers of H and of ligands, and the ways to volatile products. A step outside that list may be faster. A metal complex or silane that any of our cycles doses is taken only in the pose in which it lands, even where a step makes it on the face. Some have a form that is lower by 0.2 to about 2 eV, so such a step can be far too slow. A larger ligand breaks down only by the one or two routes that a rough search with the learned potential PET-MAD found easiest, and takes H in one order. That choice matters: for one Ru precursor, adding other cycles' carbon fragments cut the growth 7 to 600 times, and the precursor's own deposition thousands of times.", "rates": "Harmonic transition-state theory, on the adsorbates' own modes less a saddle's lowest, with those under 50 cm⁻¹ raised to that, and ideal gases with their full entropy. There's no tunnelling, and equivalent paths count once. Diffusion and a molecule's landing in its adsorbed state are assumed to have no barrier. An atom joins or leaves a solid, with no barrier, as a bare adatom. On a flat face a lone one usually lies well above the solid, so the last ligand may leave more easily at a real step or island. A metal atom can also do so with one of the face's O, as at a kink, and in a further run with one halogen. Either can give etching, which may or may not be real. Where DFT's layers of a compound film's own elements, or of Al or Zn, gather into islands, atoms also pass straight between those and the solids, which can speed etching as well as growth, though a step's values are a lone adatom's. Other atoms first have to leave theirs.", "simulation": "Our own mean-field rate equations, with 15 sites a nm² and nothing fitted to measurements, ran from the clean face for up to 100 cycles. Residues can go on building up for thousands, so even a growth that isn't marked as still changing may later fall, or stop. By-products never return, one with a metal, Si or B but no C or H leaves no faster than its vapour pressure in that functional allows (where it isn't also a reactant, and the calculated solids and 100 Pa of O2 can make it up; RPBE's is often many powers of ten above the others', and can give false etching), and the face keeps its structure. In a cycle, residues stay on top and block the face, and a solid that their chemical potentials favour is only noted. The precursor was also run by itself, on the steps that all its cycles on this face share, and once more with its metal's carbides, nitrides, oxides and phosphides free to grow and one atomic layer of the film within reach. Any carbon of its own can also become graphite, with no barrier, in a third such run, and in no other. In those three its own O, and its N except on a nitride, are crowded as its other fragments are. No other solid has a surface of its own, so the model can miss the growth of an oxide that ends a real window. The cycles ended sooner only where they repeated exactly, or were very slow to integrate. Any others are marked as still changing if their deposit varied by over 5% plus 0.005 atoms a nm² in the last 30, unless they swing. A swing's mean can depend on the time steps. The metal and each calculated compound of the film's two elements can grow, with no barrier to nucleation or to mixing, though a bare metal atom reaches a compound only through its pure solid, and one atomic layer of the earlier film can react in each cycle, or in the whole of a reactant's run by itself. Many windows rest on that depth. Si or B that nothing takes up stays adsorbed, so its dose limits itself by assumption. Bare foreign adatoms that are under 1e-20 a site name no solid, unless the face also holds islands of them, or bare carbon chains.", "crowding": "A fragment's binding weakens as in DFT's layers of it, or of one with the same two or more atoms other than H, and steeply beyond the densest, which a small cell can make too sharp for a large ligand. Any other, and NH3, is raised by the layer's spreading pressure times its van der Waals footprint, and if it's volatile by at most its binding. Any attraction in DFT's layers is left out, unless single atoms gather into islands. A gas with a calculated vapour pressure counts as volatile above 1e-4 Pa, a sharp switch that can itself start or stop the growth. Only this cycle's own layers lend their curves, so another cycle on this face may crowd the same fragment differently. A molecule that may lie on top of the layer takes almost no room, so one that evaporates slowly can pile up past a layer. A metal complex's saddle is raised as its reactants are, and any other by the mean of its two sides. There are no hydrogen bonds between unlike species, so NH3 and H2O are hindered too much. In 5678 of our rev-vdW-DF2 calculations of a fragment or a saddle in a layer of another, made after this rule was chosen, the mean rise was 0.52 eV, and 0.80 eV by this rule, whose mean error was 0.50 eV (77% of the rises' mean size). 40% of those layers were of O, CO, Cl or F, and 75% on pure metals. A full layer can jam, since a step's products need their whole size in it, which can give a false lack of growth. Growth can be very sensitive to those sizes: making one residue 7% smaller cut one cycle's a hundredfold, and giving fragments that differ only in H their own sizes, in place of one, moved some onsets by over 200 K, in several functionals alike. The model also assumes that H crowds only H, that bare metal atoms crowd only each other, that a co-reactant's own O, N, halogen, Si, B, Al or Zn species crowd only each other (but for O beside a halide or oxide precursor), and that all the rest crowd each other. In DFT's layers those groups do crowd each other. The assumption stands in for a real layer's defects and for reactions on top of it, so the groups' amounts can add up to more than a real face holds. One further run has a single group. Where a layer was calculated in two cells, and its lone fragment binds more strongly in the wider one than in the narrower, that gain is left out, as is any smaller repulsion."}, "checks_against_measurements": ["This model missed our pass mark against published processes (70% of each outcome right, and temperatures within 50 K, better than guessing their median and 75% in order). So did an earlier version, whose cases guided its changes. It ran at its own doses, on flat faces, and is fitted to no case, but wasn't built blind to any. Growth counted, self-limited or not, at any temperature that the paper tried, unless one foreign solid stayed favoured. The figures are rev-vdW-DF2's. Its new cases are too few for a pass. Of 6 processes that grew the metal, it grew it in 3, but all of those are just old cases with one more dose. In 6 that grew an oxide or a nitride, it grew no metal, but nothing else either. For 7 precursors, its temperatures of decomposition were a mean 219 K from the published ones (42% of the absolute temperature; +162 K with its sign), or 120 K (23%; +40 K) if their carbon can become graphite, against 85 K for guessing their median. Many of the published ones are only upper bounds, and one is disputed. On the old cases, which are no test of the changes, it grew the metal in 19 of the 24 that did (RPBE in 4, and rev-vdW-DF2 in 2 if every adsorbate crowds every other), and wrongly in 3 of the 11 that didn't. It was off by 78 K (16%; +58 K) in 18 lowest reported temperatures of growth, against 47 K for guessing, and by 267 K (50%; +255 K) in 8 of decomposition, or 126 K (24%; +37 K) with graphite, against 86 K. Temperatures outside 50 to 650 °C count as those ends, and without graphite 9 of the 15 precursors didn't decompose below 650 °C. Most of the processes that grew the metal burn the ligands of Ru, Rh or Ir, and none confirms the model's growth from a chloride, or of a silicide or an aluminide.", "Against the tabulated enthalpies of 26 whole reactions of 12 precursors (halides, carbonyls and RuO₄), for each molecule of precursor, the mean absolute error was 1.57 eV (47% of the mean size) in rev-vdW-DF2, 1.59 (47%) in r²SCAN+rVV10, 1.94 (57%) in optB88-vdW and 1.76 (52%) in RPBE. Every one was too far uphill in every method, so the methods' spread doesn't show this error. VASP repeated three of them in all but RPBE, and was a further 0.05 to 0.36 eV uphill (2% to 13% of the error). In rev-vdW-DF2, 93 differences between them of over 0.3 eV (5.1 on average) were 15% off, and 95% had the right sign. So rev-vdW-DF2 missed our pass mark (0.5 eV and 15%). For 3 that burn two precursors' ligands, the mean absolute error was 5.53 eV (8.9% of the mean size) in rev-vdW-DF2, 4.46 (7.1%) in r²SCAN+rVV10, 5.67 (9.1%) in optB88-vdW and 4.88 (7.8%) in RPBE. So rev-vdW-DF2 missed our pass mark (the same).", "Against 15 barriers of small molecules on Ru, Rh, Ir and NiAl, derived from measurements (three are those of functionals that match molecular beams, one of them RPBE), the mean absolute error was 0.41 eV (46% of the mean size) in rev-vdW-DF2, 0.50 (55%) in r²SCAN+rVV10, 0.35 (39%) in optB88-vdW and 0.16 (18%) in RPBE. On average rev-vdW-DF2 put the 7 from the gas 0.56 eV (77%) too low, the 5 splittings on the surface 0.29 eV (31%) too low and the 3 recombinations 0.28 eV (22%) too high. In rev-vdW-DF2, 29 differences between them of over 0.2 eV (0.87 on average) were 58% off, and 86% had the right sign. So rev-vdW-DF2 missed our pass mark (0.2 eV and 25%, with differences under 50% off and 85% right in sign). RPBE met it. Trends between faces are barely tested. No measured case had a halogen, a precursor or a large ligand, or was on Mo or a silicide.", "Against 9 binding energies of H, O and small molecules on Ru, Rh and Ir, derived from measurements, the mean absolute error was 0.33 eV (29% of the mean size) in rev-vdW-DF2, 0.49 (43%) in r²SCAN+rVV10, 0.33 (29%) in optB88-vdW and 0.29 (25%) in RPBE. In rev-vdW-DF2, all of them were too strong. RPBE's error is mostly that of NH₃ and two alkanes, which it binds too weakly or not at all. In rev-vdW-DF2, 7 differences between them of over 0.2 eV (0.61 on average) were 25% off, and 100% had the right sign. So rev-vdW-DF2 missed our pass mark (0.2 eV and 25%, with differences under 50% off and 85% right in sign). Trends between faces are barely tested. No measured case had a halogen, a precursor or a large ligand, or was on Mo or a compound."], "this_network": {"fragments": 63, "steps": {"with a saddle": 89, "with an estimated top": 2}, "layers": 15}, "how_steps_are_given": "Each functional's list is the reaction energy and the barrier (electronic, in eV), and log10 of the rate constant per second at 200, 300 and 400 °C. All are for the bare face, and count from reactants that lie apart, so crowding changes them. A rate is the constant times each reactant's coverage, and a landing's is for one site at its dose's pressure. The bonds and the prefactor are rev-vdW-DF2's, and the prefactor goes with the electronic barrier at 300 °C. The lists of fastest steps rank only scissions, chosen transfers and desorption, and not additions or most other reverse steps, which may be faster.", "cycle": {"simulation": "rev-vdW-DF2's at 350 °C", "outcome": "self-limited growth, with solid SiO2 favoured", "its last cycle's balance for each Rh atom, to two figures, without traces but with side reactions, which an endless supply of gas can make huge": "Rh(acac)(CO)2(g) + 1.3 SiH4(g) → 0.33 Rh3Si4(s) + 0.18 CH3CHCH2(g) + 0.74 CH3CCH(g) + 0.98 CH2CO(g) + 0.056 C2H2(g) + 2 CO(g) + 2.1 H2(g) + 0.88 H2O(g)", "route": "One closed route along that cycle's net flows, for one unit of Rh3Si4. Others run beside it, so its net reaction needn't be the balance. On balance this route takes up no H2.", "net": {"reaction": "3 Rh(acac)(CO)2(g) + 4 SiH4(g) → Rh3Si4(s) + 3 CH3CCH(g) + 3 CH2CO(g) + 6 CO(g) + 13/2 H2(g) + 3 H2O(g)", "electronic energy, and free energy at 200, 300 and 400 °C with each gas at 1 bar, in eV": {"rev-vdW-DF2": [7.76, -3.09, -5.14, -7.19], "r²SCAN+rVV10": [8.4, -2.45, -4.5, -6.55], "optB88-vdW": [8.36, -2.49, -4.54, -6.59], "RPBE": [7.03, -3.81, -5.87, -7.92]}, "agreement": "The functionals agree on the sign at 300 °C, where they differ by up to 1.37 eV, or 27% of its mean size.", "by_other_methods": {"about": "Enthalpy at 298 K, partly from measurement. The gases and the solid's free atoms are in each method, in Gaussians, with rev-vdW-DF2's vibrations. The atoms condense by their elements' measured enthalpies of sublimation (CRC Handbook, 2000), and a compound forms from its elements in rev-vdW-DF2. It has no spin–orbit coupling, whose lowering of a heavy atom would put deposition further downhill. No rate or simulation uses it. Against the tabulated enthalpies of 12 reductions of gaseous halides and oxides by H₂, the mean absolute error was 0.46 eV (20% of the mean size) in ωB97M-V, 0.55 (23%) in ωB97M(2) and 0.35 (15%) in CCSD(T). So ωB97M-V missed our pass mark (0.5 eV and 15%). On the 26 reactions by which the slabs' methods were checked, the mean absolute error was 0.72 eV (21% of the mean size) in ωB97M-V, 0.85 (25%) in ωB97M(2) and 0.32 (9.4%) in CCSD(T). On the 3 that burn ligands, the mean absolute error was 1.68 eV (2.7% of the mean size) in ωB97M-V, 1.68 (2.7%) in ωB97M(2) and 0.32 (2.1%) in CCSD(T) (on the 1 that gave a value). No scored case had Rh or Ir.", "enthalpy_at_25_°C_eV": {"CCSD(T)": 3.83, "ωB97M-V": 3.38, "ωB97M(2)": 5.05}}}, "doses": [{"dose": "Rh(acac)(CO)2", "sum": "3 Rh(acac)(CO)2(g) + 4 Si* → Rh3Si4(s) + 3 CH3C(CH)O* + 3 CH2CO(g) + 6 CO(g) + 3/2 H2(g)", "steps": [{"step": "Rh(acac)(CO)2(g) → Rh(acac)(CO)2*", "times": "3", "rev-vdW-DF2": [-2.92, 0.0, 3.7, 3.7, 3.6], "r²SCAN+rVV10": [-3.29, 0.0, 3.7, 3.7, 3.6], "optB88-vdW": [-2.93, 0.0, 3.7, 3.7, 3.6], "RPBE": [-0.91, 0.0, 3.7, 3.7, 3.6]}, {"step": "Rh(acac)(CO)2* → Rh(CO)2* + acac*", "times": "3", "rev-vdW-DF2": [-0.92, 0.1, 11.7, 11.9, 12.0], "r²SCAN+rVV10": [-0.94, 0.17, 10.9, 11.3, 11.5], "optB88-vdW": [-0.85, 0.05, 12.2, 12.3, 12.4], "RPBE": [-0.64, 0.0, 13.0, 13.0, 13.0], "bonds_at_the_saddle": "Rh–O 2.37 Å", "log10_prefactor": 12.8}, {"step": "acac* → CH3C(O)CHC(CH2)O* + H*", "times": "3", "rev-vdW-DF2": [-0.22, 0.57, 9.1, 10.0, 10.5], "r²SCAN+rVV10": [-0.25, 0.61, 8.7, 9.6, 10.2], "optB88-vdW": [-0.34, 0.51, 9.7, 10.4, 10.9], "RPBE": [-0.31, 0.51, 9.7, 10.4, 10.9], "bonds_at_the_saddle": "C–H 1.71 Å", "log10_prefactor": 14.9}, {"step": "CH3C(O)CHC(CH2)O* → CH3C(CH)O* + CH2CO*", "times": "3", "rev-vdW-DF2": [0.45, 1.24, -0.1, 2.2, 3.7], "r²SCAN+rVV10": [0.34, 1.3, -0.7, 1.6, 3.3], "optB88-vdW": [0.6, 1.35, -1.3, 1.2, 2.9], "RPBE": [0.26, 1.23, 0.1, 2.3, 3.8], "bonds_at_the_saddle": "C–C 2.13 Å", "log10_prefactor": 13.1}, {"step": "Rh(CO)2* → Rh(CO)* + CO*", "times": "3", "rev-vdW-DF2": [0.56, 0.96, 2.6, 4.3, 5.6], "r²SCAN+rVV10": [0.66, 1.05, 1.6, 3.5, 4.9], "optB88-vdW": [0.55, 0.87, 3.5, 5.1, 6.2], "RPBE": [0.63, 5.1, 6.4, 7.3], "bonds_at_the_saddle": "Rh–C 2.52 Å", "log10_prefactor": 12.8}, {"step": "CH2CO* → CH2CO(g)", "times": "3", "rev-vdW-DF2": [1.69, 1.69, 1.0, 4.0, 6.1], "r²SCAN+rVV10": [1.94, 1.94, -1.6, 1.8, 4.2], "optB88-vdW": [1.63, 1.63, 1.7, 4.6, 6.6], "RPBE": [0.87, 0.87, 9.8, 11.2, 12.3], "log10_prefactor": 18.9}, {"step": "Rh(CO)* → Rh* + CO*", "times": "3", "rev-vdW-DF2": [0.85, 1.24, -0.5, 1.8, 3.4], "r²SCAN+rVV10": [0.98, 1.32, -1.3, 1.1, 2.9], "optB88-vdW": [0.84, 1.16, 0.4, 2.5, 4.0], "RPBE": [0.93, 1.08, 1.3, 3.3, 4.7], "bonds_at_the_saddle": "Rh–C 2.69 Å", "log10_prefactor": 12.7}, {"step": "CO* → CO(g)", "times": "6", "rev-vdW-DF2": [1.28, 1.28, 3.1, 5.3, 6.8], "r²SCAN+rVV10": [1.32, 1.32, 2.7, 5.0, 6.5], "optB88-vdW": [1.23, 1.23, 3.6, 5.7, 7.2], "RPBE": [0.81, 0.81, 8.1, 9.4, 10.4], "log10_prefactor": 16.6}, {"step": "2 H* → H2*", "times": "3/2", "note": "Its top is the highest of several saddles.", "rev-vdW-DF2": [0.52, 0.73, 6.4, 7.7, 8.5], "r²SCAN+rVV10": [0.69, 0.84, 5.3, 6.7, 7.7], "optB88-vdW": [0.55, 0.88, 4.9, 6.4, 7.5], "RPBE": [0.46, 0.84, 5.3, 6.7, 7.7], "bonds_at_the_saddle": "H–H 1.30 Å", "log10_prefactor": 14.1}, {"step": "H2* → H2(g)", "times": "3/2", "rev-vdW-DF2": [0.05, 0.05, 11.7, 11.7, 11.6], "r²SCAN+rVV10": [0.05, 0.05, 11.7, 11.7, 11.6], "optB88-vdW": [0.07, 0.07, 11.6, 11.5, 11.5], "RPBE": [-0.01, 0.0, 12.4, 12.3, 12.1], "log10_prefactor": 12.2}, {"step": "Rh* → Rh(s)", "times": "3", "reaction_energy_eV": {"rev-vdW-DF2": -0.7, "r²SCAN+rVV10": -0.77, "optB88-vdW": -0.65, "RPBE": -0.54}}, {"step": "3/4 Rh(s) + Si* → 1/4 Rh3Si4(s)", "times": "4", "reaction_energy_eV": {"rev-vdW-DF2": -0.84, "r²SCAN+rVV10": -1.01, "optB88-vdW": -0.78, "RPBE": -0.84}}]}, {"dose": "SiH4", "sum": "4 SiH4(g) → 8 H2(g) + 4 Si*", "steps": [{"step": "SiH4(g) → SiH4*", "times": "4", "rev-vdW-DF2": [-0.42, 0.0, 5.2, 5.1, 5.1], "r²SCAN+rVV10": [-0.51, 0.0, 5.2, 5.1, 5.1], "optB88-vdW": [-0.37, 0.0, 5.2, 5.1, 5.1], "RPBE": [0.14, 0.14, 1.1, 1.6, 1.9]}, {"step": "SiH4* → SiH3* + H*", "times": "4", "rev-vdW-DF2": [-1.01, 0.09, 12.1, 12.3, 12.4], "r²SCAN+rVV10": [-1.13, 0.12, 11.8, 12.0, 12.2], "optB88-vdW": [-0.97, 0.05, 12.5, 12.6, 12.7], "RPBE": [-0.95, 0.05, 12.5, 12.6, 12.7], "bonds_at_the_saddle": "Si–H 1.60 Å", "log10_prefactor": 13.1}, {"step": "SiH3* → SiH2* + H*", "times": "4", "rev-vdW-DF2": [-0.09, 0.2, 11.1, 11.4, 11.6], "r²SCAN+rVV10": [-0.11, 0.19, 11.1, 11.4, 11.7], "optB88-vdW": [-0.14, 0.19, 11.1, 11.4, 11.7], "RPBE": [-0.1, 0.2, 11.0, 11.4, 11.6], "bonds_at_the_saddle": "Si–H 1.99 Å", "log10_prefactor": 13.1}, {"step": "SiH2* → SiH* + H*", "times": "4", "rev-vdW-DF2": [0.03, 0.46, 8.1, 8.9, 9.5], "r²SCAN+rVV10": [0.0, 0.49, 7.8, 8.7, 9.3], "optB88-vdW": [0.04, 0.52, 7.4, 8.3, 9.0], "RPBE": [-0.13, 0.36, 9.2, 9.8, 10.2], "bonds_at_the_saddle": "Si–H 1.71 Å", "log10_prefactor": 12.9}, {"step": "SiH* → Si* + H*", "times": "4", "rev-vdW-DF2": [-0.23, 0.35, 9.7, 10.3, 10.7], "r²SCAN+rVV10": [-0.21, 0.38, 9.4, 10.1, 10.5], "optB88-vdW": [-0.28, 0.38, 9.4, 10.1, 10.5], "RPBE": [-0.21, 0.4, 9.1, 9.8, 10.3], "bonds_at_the_saddle": "Si–H 1.58 Å", "log10_prefactor": 13.4}, {"step": "2 H* → H2*", "times": "8", "values": "as above"}, {"step": "H2* → H2(g)", "times": "8", "values": "as above"}]}, {"dose": "H2", "sum": "3 CH3C(CH)O* + 3 H2(g) → 3 CH3CCH(g) + 3 H2O(g)", "steps": [{"step": "CH3C(CH)O* → CH3C(C)O* + H*", "times": "3", "rev-vdW-DF2": [0.83, 1.4, -0.4, 2.0, 3.7], "r²SCAN+rVV10": [0.82, 1.44, -0.8, 1.7, 3.4], "optB88-vdW": [0.81, 1.46, -1.0, 1.5, 3.3], "RPBE": [0.82, 1.51, -1.5, 1.1, 2.9], "bonds_at_the_saddle": "C–H 1.64 Å", "log10_prefactor": 14.3}, {"step": "CH3C(C)O* → CH3CC* + O*", "times": "3", "rev-vdW-DF2": [0.67, 1.56, -2.3, 0.6, 2.6], "r²SCAN+rVV10": [0.71, 1.67, -3.4, -0.4, 1.8], "optB88-vdW": [0.61, 1.42, -0.8, 1.8, 3.6], "RPBE": [0.74, 1.46, -1.2, 1.5, 3.3], "bonds_at_the_saddle": "C–O 2.23 Å", "log10_prefactor": 14.3}, {"step": "H2(g) → H2*", "times": "3", "rev-vdW-DF2": [-0.05, 0.0, 5.8, 5.7, 5.7], "r²SCAN+rVV10": [-0.05, 0.0, 5.8, 5.7, 5.7], "optB88-vdW": [-0.07, 0.0, 5.8, 5.7, 5.7], "RPBE": [0.01, 0.01, 5.8, 5.7, 5.7]}, {"step": "H2* → 2 H*", "times": "3", "note": "Its top is the highest of several saddles.", "rev-vdW-DF2": [-0.52, 0.21, 8.6, 8.8, 9.0], "r²SCAN+rVV10": [-0.69, 0.15, 9.3, 9.4, 9.5], "optB88-vdW": [-0.55, 0.32, 7.4, 7.8, 8.1], "RPBE": [-0.46, 0.39, 6.7, 7.3, 7.7], "bonds_at_the_saddle": "H–H 1.30 Å", "log10_prefactor": 10.7}, {"step": "CH3CC* + H* → CH3CCH*", "times": "3", "rev-vdW-DF2": [-0.6, 0.58, 7.1, 8.2, 8.9], "r²SCAN+rVV10": [-0.57, 0.63, 6.7, 7.8, 8.6], "optB88-vdW": [-0.63, 0.66, 6.3, 7.5, 8.3], "RPBE": [-0.59, 0.69, 6.0, 7.2, 8.1], "bonds_at_the_saddle": "C–H 1.60 Å", "log10_prefactor": 13.3}, {"step": "CH3CCH* → CH3CCH(g)", "times": "3", "rev-vdW-DF2": [2.09, 2.09, -3.6, 0.1, 2.7], "r²SCAN+rVV10": [2.29, 2.29, -5.8, -1.7, 1.2], "optB88-vdW": [2.06, 2.06, -3.3, 0.4, 2.9], "RPBE": [1.3, 1.3, 4.8, 7.1, 8.6], "log10_prefactor": 18.5}, {"step": "H* + O* → OH*", "times": "3", "rev-vdW-DF2": [-1.08, 0.44, 9.0, 9.7, 10.2], "r²SCAN+rVV10": [-1.16, 0.5, 8.4, 9.2, 9.8], "optB88-vdW": [-1.0, 0.54, 7.9, 8.8, 9.5], "RPBE": [-1.16, 0.42, 9.2, 9.9, 10.4], "bonds_at_the_saddle": "O–H 1.62 Å", "log10_prefactor": 13.6}, {"step": "OH* + H* → H2O*", "times": "3", "rev-vdW-DF2": [0.85, 1.15, 1.0, 3.0, 4.5], "r²SCAN+rVV10": [0.95, 1.26, -0.2, 2.0, 3.6], "optB88-vdW": [0.98, 1.3, -0.6, 1.7, 3.3], "RPBE": [0.91, 1.28, -0.4, 1.9, 3.5], "bonds_at_the_saddle": "O–H 1.26 Å", "log10_prefactor": 13.1}, {"step": "H2O* → H2O(g)", "times": "3", "rev-vdW-DF2": [0.65, 0.65, 9.1, 10.1, 10.8], "r²SCAN+rVV10": [0.77, 0.77, 7.9, 9.1, 10.0], "optB88-vdW": [0.63, 0.63, 9.3, 10.3, 11.0], "RPBE": [0.27, 0.27, 13.0, 13.1, 13.1], "log10_prefactor": 15.9}]}]}, "competing_reactions": {"fastest_steps_of_each_reactant_and_ligand": {"Rh(acac)(CO)2*": [{"step": "Rh(acac)(CO)2* → Rh(CO)2* + acac*", "values": "as above"}, {"step": "Rh(acac)(CO)2* → Rh(CH3C(O)CHC(CH2)O)(CO)2* + H*", "rev-vdW-DF2": [-0.12, 0.38, 10.0, 10.5, 10.8], "r²SCAN+rVV10": [-0.19, 0.33, 10.5, 10.9, 11.2], "optB88-vdW": [-0.18, 0.33, 10.5, 10.9, 11.2], "RPBE": [-0.19, 0.32, 10.7, 11.0, 11.3], "bonds_at_the_saddle": "C–H 1.53 Å", "log10_prefactor": 13.8}, {"step": "Rh(acac)(CO)2* + H* → Rh(CO)2* + Hacac*", "note": "Its top isn't a converged saddle, but is held where a learned potential's was.", "rev-vdW-DF2": [-0.41, 6.6, 7.8, 8.7], "r²SCAN+rVV10": [-0.35, 0.8, 5.8, 7.1, 8.1], "optB88-vdW": [-0.39, 0.83, 5.4, 6.8, 7.8], "RPBE": [-0.5, 0.69, 6.9, 8.1, 8.9], "log10_prefactor": 14.2}, {"step": "Rh(acac)(CO)2* → Rh(acac)(CO)2(g)", "rev-vdW-DF2": [2.92, 2.92, -12.3, -6.9, -3.2], "r²SCAN+rVV10": [3.29, 3.29, -16.2, -10.2, -6.0], "optB88-vdW": [2.93, 2.93, -12.4, -7.0, -3.3], "RPBE": [0.91, 0.91, 9.1, 10.7, 11.8], "log10_prefactor": 18.7}], "SiH4*": [{"step": "SiH4* → SiH3* + H*", "values": "as above"}, {"step": "SiH4* → SiH4(g)", "rev-vdW-DF2": [0.42, 0.42, 11.1, 11.7, 12.1], "r²SCAN+rVV10": [0.51, 0.51, 10.1, 10.9, 11.5], "optB88-vdW": [0.37, 0.37, 11.6, 12.2, 12.5], "RPBE": [-0.14, 0.0, 13.0, 13.1, 13.1], "log10_prefactor": 15.4}], "H2*": [{"step": "H2* → H2(g)", "values": "as above"}, {"step": "H2* → 2 H*", "values": "as above"}], "acac*": [{"step": "acac* → CH3C(O)CHC(CH2)O* + H*", "values": "as above"}], "CO*": [{"step": "CO* → CO(g)", "values": "as above"}, {"step": "CO* → C* + O*", "rev-vdW-DF2": [1.58, 2.48, -13.8, -9.2, -6.0], "r²SCAN+rVV10": [1.52, 2.57, -14.7, -10.0, -6.7], "optB88-vdW": [1.5, 2.41, -13.0, -8.6, -5.5], "RPBE": [1.65, 2.48, -13.8, -9.2, -6.0], "bonds_at_the_saddle": "C–O 2.26 Å", "log10_prefactor": 12.6}]}, "the_precursor_alone": {"about": "One dose and purge of the precursor on the clean face at 400 °C, in rev-vdW-DF2's simulation.", "gases_given_off_less_taken_up_per_nm2": {"CO(g)": 13, "Rh(acac)(CO)2(g)": -6.3, "CH2CO(g)": 6.2, "H2(g)": 4.1, "CH3CCH(g)": 1.3, "CH3(g)": 0.03, "H2O(g)": 0.018}, "left_on_each_nm2": {"CH3C(CH)O*": 2.9, "CH3C(C)O*": 2.1, "O*": 1.3}, "one_of_its_routes": "3/2 RhSi(s) + Rh(acac)(CO)2(g) → 1/2 Rh5Si3(s) + CH3C(CH)O* + CH2CO(g) + 2 CO(g) + 1/2 H2(g)", "steps": [{"step": "Rh(acac)(CO)2(g) → Rh(acac)(CO)2*", "values": "as above"}, {"step": "Rh(acac)(CO)2* → Rh(CO)2* + acac*", "values": "as above"}, {"step": "acac* → CH3C(O)CHC(CH2)O* + H*", "values": "as above"}, {"step": "CH3C(O)CHC(CH2)O* → CH3C(CH)O* + CH2CO*", "values": "as above"}, {"step": "Rh(CO)2* → Rh(CO)* + CO*", "values": "as above"}, {"step": "CH2CO* → CH2CO(g)", "values": "as above"}, {"step": "Rh(CO)* → Rh* + CO*", "values": "as above"}, {"step": "CO* → CO(g)", "times": "2", "values": "as above"}, {"step": "2 H* → H2*", "times": "1/2", "values": "as above"}, {"step": "H2* → H2(g)", "times": "1/2", "values": "as above"}, {"step": "Rh* → Rh(s)", "values": "as above"}, {"step": "5/2 RhSi(s) → 1/2 Rh5Si3(s) + Si*", "times": "3/5", "reaction_energy_eV": {"rev-vdW-DF2": 0.69, "r²SCAN+rVV10": 0.85, "optB88-vdW": 0.67, "RPBE": 0.67}}, {"step": "3/4 Rh(s) + Si* → 1/4 Rh3Si4(s)", "times": "4/3", "values": "as above"}, {"step": "5/11 Rh3Si4(s) → 3/11 Rh5Si3(s) + Si*", "times": "11/15", "reaction_energy_eV": {"rev-vdW-DF2": 0.23, "r²SCAN+rVV10": 0.37, "optB88-vdW": 0.22, "RPBE": 0.23}}]}, "by_thermodynamics": {"about": "Each reactant's most favourable overall reaction by itself or with the film, whatever its rate, among the calculated solids and this network's gases, by rev-vdW-DF2's free energy at 300 °C.", "Rh(acac)(CO)2": {"reaction": "13/2 RhSi(s) + Rh(acac)(CO)2(g) → 3/2 Rh5Si3(s) + 2 SiO2(s) + 21/4 C(s) + 7/4 CH4(g)", "electronic energy, and free energy at 200, 300 and 400 °C with each gas at 1 bar, in eV": {"rev-vdW-DF2": [-10.67, -10.49, -10.44, -10.39], "r²SCAN+rVV10": [-11.58, -11.4, -11.36, -11.3], "optB88-vdW": [-11.12, -10.94, -10.9, -10.84], "RPBE": [-8.37, -8.19, -8.15, -8.1]}, "agreement": "The functionals agree on the sign at 300 °C, where they differ by up to 3.21 eV, or 31% of its mean size."}, "SiH4": {"reaction": "3 RhSi(s) + SiH4(g) → Rh3Si4(s) + 2 H2(g)", "electronic energy, and free energy at 200, 300 and 400 °C with each gas at 1 bar, in eV": {"rev-vdW-DF2": [-0.26, -0.77, -0.87, -0.97], "r²SCAN+rVV10": [-0.26, -0.77, -0.87, -0.97], "optB88-vdW": [-0.15, -0.66, -0.75, -0.85], "RPBE": [-0.06, -0.58, -0.67, -0.77]}, "agreement": "The functionals agree on the sign at 300 °C, where they differ by up to 0.20 eV, or 25% of its mean size."}, "H2": "none"}, "decomposition_in_the_gas": {"method": "Single points in Gaussian bases in our DFT code, on PBE0-D3(BJ) structures, for the single steps that a search with the learned potential OrbMol-v2 found likeliest. Saddles have transition-state theory's rates, and bonds that break without one a ceiling, from rejoining at every collision. The rates are for 10 Pa of the vapour in 100 Pa of N2, and are forward ones alone, so less is lost where the products rejoin. Surfaces, chains and routes of several steps aren't counted, and can be far faster. Against 5 measured rates of silanes' and aluminium alkyls' eliminations at high pressure, the rates were off by a mean factor of 18.1 in ωB97M-V, 19.8 in PBE0-D3(BJ) and 86.0 in r²SCAN-D4. As free-energy barriers, in ωB97M-V, 8 differences between them of over 0.2 eV (0.68 on average) were 29% off, and 100% had the right sign. So ωB97M-V missed our pass mark (tenfold, with differences under 50% off and 85% right in sign). No transition metal's rate was checked, nor the slowing at low pressure. These rates aren't in the simulation.", "Rh(acac)(CO)2": {"no_result": "It isn't given here."}, "SiH4": {"fastest_at_400_°C": "SiH4 → SiH2 + H2", "doubts": ["This molecule is one of the check's. At 837 °C and high pressure, ωB97M-V's rate for single molecules is 7.4 times too slow."], "log10 of the calculated channels' forward rate per second at 200, 300 and 400 °C": {"ωB97M-V": [-13.9, -9.4, -6.3], "PBE0-D3(BJ)": [-14.8, -10.2, -6.9], "r²SCAN-D4": [-15.2, -10.5, -7.2], "ωB97M(2)": [-14.9, -10.2, -7.0], "CCSD(T)": [-14.4, -9.8, -6.7]}}, "H2": {"fastest_at_400_°C": "H2 → 2 H", "log10 of a ceiling on the calculated channels' forward rate per second at 200, 300 and 400 °C": {"ωB97M-V": [-39.8, -31.6, -25.8], "PBE0-D3(BJ)": [-38.0, -30.1, -24.5], "r²SCAN-D4": [-39.4, -31.3, -25.6], "ωB97M(2)": [-39.8, -31.6, -25.8], "CCSD(T)": [-40.2, -31.9, -26.1]}}}}, "simulated_growth": {"about": "Simulated every 25 °C. Growth is the metal's atoms a nm² in the last cycle, and counts from 0.15. It's unlimited, as in chemical vapour deposition, if it's over 30 or if a dose of the precursor by itself still deposits over a quarter as much after 200 to 1,900 s of it, on the shared steps, which lack any traps or routes that this cycle's add. That deposit may then still be changing, by tenfold or more. What one reactant deposits otherwise is named at about that share, and etching is a net loss of the metal. Such rates assume an endless supply of gas. Self-limited growth needn't be saturated, since the cycle may clear the residues that stop a reactant by itself. A window is where growth is self-limited, the metal's share of the deposit is within 9 at.% of the film's, the precursor doesn't go on depositing with its residues, and no foreign solid is named. One is named only if it's favoured at the end of every dose (in unlimited growth, of the precursor's), among the elements and the incomplete set of compounds, nearly all binary, that were calculated. The face also has to hold over one atom a nm² of each of its foreign elements, even if only in whole ligands, so a solid may be favoured within a window too. Of several, the one that gains most for each of its atoms is named, though another may be more stable. Where the cycles swing, and no solid passes that test in all of them, one that passes it in over half of them is named. Here the precursor by itself gets up to 2,900 s, which end in up to 600 doses of 2 s. Wherever growth passed those tests as self-limited, up to five cycles were also run with the precursor's dose 100 times as long, and likewise with that of any co-reactant with Al or Zn. The precursor's part of a deposit is its metal, and that co-reactant's is all the rest. Unless that part was then under 4.5 atoms a nm², or under 7.5 times the usual growth, whole runs followed with the dose 10 and 100 times as long, and one that swings gives its mean. A rise from one length to the next is steep if each usual dose's length adds over 0.15 atoms a nm², and over a quarter of the usual growth. Growth doesn't count as self-limited where that part passes 45 atoms a nm² (80 for the precursor on a metal, with a co-reactant of Si or B, or with one of Al or Zn where the precursor alone deposits under 0.15) with or after a steep rise, even if it then levels off. Where the hundredfold dose gave under 45, but over 13.5 and over 22.5 times the usual growth, a dose 1,000 times as long was run too, which counts only if its own rise is steep. All those runs start from the clean face, which a longer dose can poison sooner, so a rise can be missed. The amounts are given up to 400 °C, and not for the further runs. All four functionals put every checked deposition from a halide, a carbonyl or RuO4 too far uphill, by about half of its enthalpy's mean size, so a lack of growth, or etching, may be false even where they agree.", "doubt": "At 425 to 650 °C in rev-vdW-DF2; 425 to 650 °C in r²SCAN+rVV10; 350 to 650 °C in optB88-vdW; 325 to 650 °C in RPBE the deposit's ratio of Si to Rh is over an eighth off 1, so some or all of it is another silicide or the metal, though it counts as RhSi. Any metal from the precursor by itself grows at this compound face's rates, though it would soon cover the face, so such growth may be false. As the precursor lands, a ligand already lets go of much of its hold on the metal, so its binding includes that, and its first barriers aren't those of the whole molecule. Whether a search finds such a form is partly chance, and can make similar precursors' binding differ by over 2 eV. The precursor's carbon has no sink in the model's main runs, so any that stays shuts the face, and limits the growth by assumption. A lack of deposition by the precursor alone, or a window's upper end, is therefore no sign that it's stable. In the other limit, if its carbon can also become graphite with no barrier, which may be too easy, the precursor alone first goes on depositing at 575 °C in rev-vdW-DF2. Only bare C atoms and chains become graphite, so any other fragments can jam the face, and delay that by over 100 K. At 325 and 375 to 400 °C in rev-vdW-DF2 the cycles don't settle, but swing, and their mean is given. Such swings need the model's uniform layer, and may not be real.", "rev-vdW-DF2": {"°C": [100, 150, 200, 250, 300, 350, 400], "Rh in a cycle": [0.022, 0, 0, 0, 0.6, 3.1, 5.9], "Si in a cycle": [0.03, 0, 0, 0, 0.8, 4.1, 7.5], "Rh from the precursor alone, with no sink for its carbon": [0, 0, 0, 0, 0, 0, 0], "Rh from the precursor alone, if its residues can form solids, and its carbon graphite, with no barrier": [0, 0, 0, 0, 0, 0, 0], "still_changing_in_the_last_cycle": "125 to 150 °C", "earlier_cycles_that_did_grow_where_the_last_doesn't,_if_ten_or_more": {"175 °C": 13}, "where_the_layer_swings_from_cycle_to_cycle_so_that_the_last_ones'_mean_is_given": "325 and 375 to 400 °C", "C left in broken ligands by its first dose": [9.6, 8.8, 9.4, 19, 19, 18, 15], "at_275_°C_where_the_cycles_give_no_growth": {"left_on_each_nm2": {"Si*": 15, "CH3C(CH)O*": 5.4, "CH3C(C)O*": 0.14}, "most_limiting_step": "CH3C(C)O* → CH3CC* + O*, in the dose and purge of SiH4. Its barrier on the bare face is 1.56 eV. Made ten times faster both ways, it raises the growth a few cycles later from 0.0064 to 0.26, the most of 22 tried that pile up no residue. Over the last 20 of 200 more cycles the mean growth is 0.26 with that haste, and 0.0063 without."}}, "r²SCAN+rVV10": {"°C": [100, 150, 200, 250, 300, 350, 400], "Rh in a cycle": [0, 0.02, 0, 0, 0, 0.68, 3.6], "Si in a cycle": [0.0057, 0.027, 0, 0, 0.0059, 0.9, 4.8], "Rh from the precursor alone, with no sink for its carbon": [0, 0, 0, 0, 0, 0, 0], "Rh from the precursor alone, if its residues can form solids, and its carbon graphite, with no barrier": [0, 0, 0, 0, 0, 0, 0], "still_changing_in_the_last_cycle": "125 and 175 °C", "earlier_cycles_that_did_grow_where_the_last_doesn't,_if_ten_or_more": {"200 °C": 17}, "C left in broken ligands by its first dose": [9.7, 9.5, 7.4, 12, 18, 18, 9.8], "at_300_°C_where_the_cycles_give_no_growth": {"left_on_each_nm2": {"Si*": 15, "CH3C(CH)O*": 5.4, "CH3C(C)O*": 0.14}, "most_limiting_step": "CH3C(C)O* → CH3CC* + O*, in the dose and purge of SiH4. Its barrier on the bare face is 1.67 eV. Made ten times faster both ways, it raises the growth a few cycles later from 0.0044 to 0.12, the most of 22 tried that pile up no residue. Over the last 20 of 200 more cycles the mean growth is 0.12 with that haste, and 0.0044 without."}}, "optB88-vdW": {"°C": [100, 150, 200, 250, 300, 350, 400], "Rh in a cycle": [0.0052, 0.015, 0, 0.22, 1.9, 6.7, 6.8], "Si in a cycle": [0.0069, 0.019, 0, 0.29, 2.5, 8.9, 9.1], "Rh from the precursor alone, with no sink for its carbon": [0, 0, 0, 0, 0, 0, 0], "Rh from the precursor alone, if its residues can form solids, and its carbon graphite, with no barrier": [0, 0, 0, 0, 0, 0, 0], "still_changing_in_the_last_cycle": "100 and 150 °C", "C left in broken ligands by its first dose": [9.9, 10, 19, 16, 19, 17, 0.63], "at_225_°C_where_the_cycles_give_no_growth": {"left_on_each_nm2": {"Si*": 16, "CH3C(CH)O*": 5.6}, "most_limiting_step": "CH3C(C)O* → CH3CC* + O*, in the dose and purge of SiH4. Its barrier on the bare face is 1.42 eV. Made ten times faster both ways, it raises the growth a few cycles later from 0.00047 to 0.0012, the most of 26 tried that pile up no residue. Over the last 20 of 200 more cycles the mean growth is 0.0014 with that haste, and 0.00049 without."}}, "RPBE": {"°C": [100, 150, 200, 250, 300, 350, 400], "Rh in a cycle": [0, 0, 0, 0.33, 2.5, 5.5, 5.9], "Si in a cycle": [0.006, 0, 0, 0.44, 3.3, 7.3, 7.8], "Rh from the precursor alone, with no sink for its carbon": [0, 0, 0, 0, 0, 0, 0], "Rh from the precursor alone, if its residues can form solids, and its carbon graphite, with no barrier": [0, 0, 0, 0, 0, 0, 0], "still_changing_in_the_last_cycle": "75 °C", "C left in broken ligands by its first dose": [3.4, 4.5, 12, 17, 16, 13, 4.5], "at_225_°C_where_the_cycles_give_no_growth": {"left_on_each_nm2": {"Si*": 13, "CH3C(CH)O*": 4.8, "OH*": 0.66, "CH3C(C)O*": 0.053}, "most_limiting_step": "CH3C(C)O* → CH3CC* + O*, in the dose and purge of H2. Its barrier on the bare face is 1.46 eV. Made ten times faster both ways, it raises the growth a few cycles later from 0.035 to 0.057, the most of 25 tried that pile up no residue. Over the last 20 of 200 more cycles the mean growth is 0.12 with that haste, and 0.036 without."}}, "rev-vdW-DF2, if every adsorbate crowds every other": {"50 to 75 °C": "no growth of RhSi", "100 to 375 °C": "no growth of RhSi, with solid SiO2 favoured", "400 °C": "self-limited growth, with solid SiO2 favoured; a dose converts or removes nearly all of the main solid within reach, so the amounts may depend on that assumed depth", "425 to 650 °C": "no growth of RhSi"}}, "one_simulated_cycle": {"about": "Cycle 27 of rev-vdW-DF2's simulation at 350 °C, on each nm². Only the largest amounts are given.", "doses": [{"dose": "Rh(acac)(CO)2", "gases_given_off_less_taken_up": {"CO(g)": 6.2, "Rh(acac)(CO)2(g)": -3.1, "CH2CO(g)": 2.8, "H2(g)": 1.5, "H2O(g)": 0.11, "C2H2(g)": 0.073, "CO2(g)": 0.034}, "left_after_its_purge": {"Si*": 11, "CH3C(CH)O*": 4.3, "O*": 1.6, "CH3C(C)O*": 0.63, "SiOC(CH3)(CHC(CH3)(O))*": 0.32}, "change_in_solids": {"Rh3Si4(s)": 0.96, "RhSi(s)": 0.22}}, {"dose": "SiH4", "gases_given_off_less_taken_up": {"H2(g)": 7.7, "SiH4(g)": -4.1, "H2O(g)": 0.64, "CH2CO(g)": 0.27, "Hacac(g)": 0.061}, "left_after_its_purge": {"Si*": 15, "CH3C(CH)O*": 4.6, "O*": 1.0, "CH3C(C)O*": 0.6}, "change_in_solids": {"RhSi(s)": -0.22, "Rh3Si4(s)": 0.073}}, {"dose": "H2", "gases_given_off_less_taken_up": {"H2(g)": -2.6, "CH3CCH(g)": 2.3, "H2O(g)": 2.0, "CH3CHCH2(g)": 0.57, "C2H2(g)": 0.1, "CO2(g)": 0.089, "CO(g)": 0.083}, "left_after_its_purge": {"Si*": 15, "CH3C(CH)O*": 1.1, "CH3C(C)O*": 1.0, "OH*": 0.94, "O*": 0.87}, "change_in_solids": {}}]}, "simulated_window_up_to_400_°C": {"rev-vdW-DF2": "none", "r²SCAN+rVV10": "none", "optB88-vdW": "350 to 400 °C", "RPBE": "325 to 400 °C", "agreement": "The functionals disagree on whether there is one.", "rev-vdW-DF2, if every adsorbate crowds every other": "none", "what the precursor's own deposition leaves of each window if its carbon can also become graphite with no barrier": {"optB88-vdW": "350 to 400 °C", "RPBE": "325 to 400 °C"}, "self-limited growth, without the window's other conditions": {"rev-vdW-DF2": "300 to 400 °C", "r²SCAN+rVV10": "325 to 400 °C", "optB88-vdW": "250 to 400 °C", "RPBE": "250 to 400 °C"}}}